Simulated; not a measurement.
{"formula": "GdYFe2O6", "space_group": "Pmc2_1", "property": "altermagnetism and spin splitting", "method": {"name": "r²SCAN+U (U = 2.5 eV on Fe)", "program": "dft", "known_error": "Its classing of a given order agreed with a second analysis for all 137 antiferromagnets in our tests, and r²SCAN overstated the largest splitting by 40% in the one metal that we set against photoemission (Yang et al., arXiv:2405.12575)."}, "notes": ["These values belong to the calculated collinear order, which may well not be the real one, and another order would have others.", "The remaining notes are on the crystal's structure and ground state.", "In our tests on oxides, the gap in r²SCAN with a U missed measured ones by 0.5 eV on average, and was about as often too wide as too narrow.", "r²SCAN+U can choose the wrong magnetic order, or give one to a crystal that really has none."], "caution": "The crystal's structure or ground state is in some doubt; see the notes after the results.", "values": {"is_altermagnet": true, "largest_spin_moment_within_a_sphere_μB": 6.85, "wave_type": "d", "mean_splitting_in_the_top_1_eV_of_filled_states_eV": 0.019, "mean_splitting_in_the_bottom_1_eV_of_empty_states_eV": 0.007, "largest_splitting_in_those_filled_states_eV": 0.12, "is_clearly_below_other_sorts_of_order": false, "best_other_order_less_best_altermagnet_meV_per_magnetic_atom": 0.3}, "structure": {"cell": {"a": 7.656, "b": 5.315, "c": 5.612}, "sites": [["Gd", "2a", 0, 0.2324, 0], ["Y", "2b", 0.5, 0.2679, 0.1332], ["Fe", "4c", 0.252, 0.2493, 0.5657], ["O", "2a", 0, 0.3539, 0.5997], ["O", "2b", 0.5, 0.1375, 0.5241], ["O", "4c", 0.197, 0.056, 0.2619], ["O", "4c", 0.3087, 0.4449, 0.8682]], "relaxed_in": "r²SCAN+U (U = 2.5 eV on Fe)", "starting_structure": "a calculated one from the Materials Project"}, "ground_state": {"method": "r²SCAN+U", "program": "dft", "energy_above_hull_meV_per_atom": 1, "magnetic_order": "antiferromagnetic", "kind_of_order_is_decided_in_this_method": false}, "notes_on_the_results": {"notes": ["In the calculated order, Fe spins are opposed in all of the Fe–Fe pairs at 3.80 Å and in all at 3.86 Å. In the calculated order, Gd spins are opposed in all of the Gd–Gd pairs at 3.74 Å and in all at 4.00 Å. The real crystal's pattern can be another.", "It is an altermagnet, of d-wave type. No translation or inversion takes one spin's atoms to the other's, but a glide reflection does. So the two spins' bands are split, with a sign that changes across two surfaces through Γ. Of the orders that were searched, the best that isn't an altermagnet lies within 0.5 meV per Gd or Fe atom of it, which is too close to rank. An order that alternates from cell to cell is no altermagnet. For each of the 7 distinct ways to double the cell, the one that is most like this order was also run, with no atom moved from this order's own relaxed structure. The lowest of those, which alternates across the (100) planes, lies 21 meV per Gd or Fe atom higher. The energy that is given for the best other order counts the lowest of the doubled cells too.", "The splittings leave out spin–orbit coupling, and are between each band and the same band of the other spin at its k-point. A mean splitting is over a mesh of 1,009 k-points that is skewed to keep off the planes where symmetry allows no splitting. The largest splitting found in the top 1 eV of the filled states is 0.12 eV, between −1.05 and −0.93 eV from the valence top, at a point near k = (0.35, 0.17, 0.43). Bands are paired in order of energy, which understates a splitting where they cross. Here k is in the reciprocal axes of the conventional cell.", "The remaining notes are on the crystal's structure and ground state.", "The magnetic order is undecided, since the lowest states are too close to rank with confidence."]}, "run_times": {"this_property": ["r²SCAN+U single point with band energies, 2 runs (20 atoms, 160 k-points, bands at 252 k-points, spin-polarised): 2.0 to 3.6 min each on 16 vCPUs (Intel Xeon).", "r²SCAN+U single point, 8 runs (spin-polarised): from 39 s (20 atoms, 96 k-points) to 1.8 min (40 atoms, 48 k-points) on 16 vCPUs, summing to 11 min.", "Together these used 4.5 vCPU-hours."]}}